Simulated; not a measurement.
{"formula": "TiV8W3", "space_group": "P3m1", "property": "relaxed structure and formation energy", "method": {"name": "r²SCAN", "program": "dft", "known_error": "On alloys and other crystals with few anions or none in our tests, it missed measured formation enthalpies by 0.05 eV per atom and volumes by 1.5% on average. Its competing phases and elements may have used any of our builds. Put on one zero, their energies agreed within 0.13 meV per atom in nine of ten, but about one magnetic run in fifty ended in another state."}, "notes": ["A learned potential took the relaxation's first steps, and DFT finished it. No distortion of lower symmetry was looked for, except any that an order of spins or orbitals brings, so the crystal may be unstable against one.", "The values with spin–orbit coupling rest on a further run, with no atom moved. All the others leave it out.", "The hull is built from a list of measured and predicted phases of these elements, in the same method. Most of those were relaxed by a learned potential and then loosely by DFT, which in a few left the potential's cell as it was.", "In our tests the cohesive energies of 22 transition metals missed by 0.4 eV per atom on average, and a compound carries its elements' errors in proportion.", "The states at the Fermi level are averaged over about 0.1 eV.", "A label such as V1 counts that element's sites, in the structure's order.", "The formation energy is relative to ω-Ti (lower in r²SCAN than its usual form), bcc V and bcc W.", "Our list of phases has no other structure of this formula, so none was compared."], "values": {"formation_energy_eV_per_atom": -0.042, "energy_above_hull_meV_per_atom": 7, "cohesive_energy_eV_per_atom": 5.54, "band_gap_eV": 0.0, "states_at_fermi_level_per_eV_per_atom": 0.53, "unenhanced_sommerfeld_coefficient_mJ_per_K2_per_mol_of_atoms": 1.25, "density_g_per_cm3": 9.82, "volume_Å3_per_atom": 14.18, "magnetic_order": "none", "formation_energy_with_spin_orbit_eV_per_atom": -0.035, "band_gap_with_spin_orbit_eV": 0.0, "states_at_fermi_level_with_spin_orbit_per_eV_per_atom": 0.54, "dimensions_of_bonding": 3, "is_polar": true, "nearest_neighbours_Å": {"V–V": 2.44, "V–W": 2.84, "Ti–V": 2.88}, "neighbours": {"Ti": "12 V (3 at 2.88 and 9 at 2.90 Å) and 4 W (1 at 3.02 and 3 at 3.03 Å)", "V1": "6 V (3 at 2.48 and 3 at 2.49 Å), 3 W at 2.90 Å and 3 Ti at 2.90 Å [icosahedron]", "V2": "6 V at 2.46 Å and 6 W at 2.90 Å [icosahedron]", "V3": "6 V at 2.44 to 2.52 Å, 5 W (1 at 2.84, 2 at 2.90 and 2 at 2.91 Å) and 1 Ti at 2.88 Å [icosahedron]", "V4": "6 V at 2.44 to 2.52 Å, 4 W (1 at 2.85, 1 at 2.87 and 2 at 2.90 Å) and 2 Ti at 2.90 Å [icosahedron]", "W1": "12 V (3 at 2.84 and 9 at 2.90 Å), 3 W at 3.02 Å and 1 Ti at 3.02 Å", "W2": "12 V (3 at 2.87, 3 at 2.90 and 6 at 2.91 Å), 1 W at 3.02 Å and 3 Ti at 3.03 Å", "W3": "12 V (3 at 2.85 and 9 at 2.90 Å) and 4 W at 3.02 Å"}, "lowest_mixture_of_other_formulas": [{"formula": "V2W", "space_group": "P-3m1", "share_of_atoms": 0.75, "formation_energy_eV_per_atom": -0.06, "structure_is_from": "Alexandria"}, {"formula": "TiV2", "space_group": "I4/mmm", "share_of_atoms": 0.25, "formation_energy_eV_per_atom": -0.016, "structure_is_from": "Alexandria"}], "energy_above_that_mixture_meV_per_atom": 7}, "structure": {"cell": {"a": 4.956, "c": 8.001}, "sites": [["Ti", "1a", 0, 0, 0], ["V", "1b", "1/3", "2/3", 0.0621], ["V", "1b", "1/3", "2/3", 0.5623], ["V", "3d", 0.164, 0.836, 0.3142], ["V", "3d", 0.5028, 0.4972, 0.811], ["W", "1a", 0, 0, 0.6222], ["W", "1c", "2/3", "1/3", 0.1242], ["W", "1c", "2/3", "1/3", 0.5016]], "relaxed_in": "r²SCAN", "before_relaxation": {"source": "a calculated one from the Alexandria database", "space_group": "P3m1", "cell": {"a": 4.987, "c": 8.021}, "sites": [["Ti", "1a", 0, 0, 0], ["V", "1b", "1/3", "2/3", 0.0623], ["V", "1b", "1/3", "2/3", 0.5624], ["V", "3d", 0.1636, 0.8364, 0.3138], ["V", "3d", 0.5032, 0.4968, 0.8114], ["W", "1a", 0, 0, 0.6221], ["W", "1c", "2/3", "1/3", 0.1241], ["W", "1c", "2/3", "1/3", 0.5016]]}}, "notes_on_the_results": {"notes": ["The relaxed crystal is itself among the listed phases, one from Alexandria.", "No lower state came from starting with parallel or opposed spins."]}, "run_times": {"relaxation_and_ground_state": ["The learned potential PET-OMat, first guess at the structure, which DFT may not use (12 atoms): 11 s on 4 vCPUs (AMD EPYC).", "r²SCAN single point, 15 runs (12 atoms): from 15 s (240 k-points, light settings) to 38 s (240 k-points, spin-polarised, light settings) on 4 vCPUs (AMD EPYC), summing to 7.8 min.", "r²SCAN single point, 6 runs (spin-polarised, light settings): from 23 s (12 atoms, 240 k-points) to 44 s (24 atoms, 120 k-points) on 16 vCPUs (AMD EPYC), summing to 3.1 min.", "r²SCAN relaxation (12 atoms, 288 k-points, 5 steps): 18 s on 16 vCPUs (AMD EPYC).", "r²SCAN single point with band energies (12 atoms, 320 k-points, bands at 173 k-points): 17 s on 16 vCPUs (AMD EPYC).", "r²SCAN single point with density of states (12 atoms, 144 k-points, 1,152-point k-mesh for the density of states): 14 s on 16 vCPUs (AMD EPYC).", "r²SCAN+SOC single point with density of states (12 atoms, 144 k-points, 1,152-point k-mesh for the density of states): 45 s on 16 vCPUs (AMD EPYC).", "Together these used 1.8 vCPU-hours."]}}